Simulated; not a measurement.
{"formula": "Nb3Rh4Pd", "space_group": "Pmma", "property": "plasma frequency and Fermi velocity", "method": {"name": "r²SCAN", "program": "The DFT code and BoltzTraP2 26.3.1", "known_error": "In our tests on 28 metals, its plasma frequencies missed the measured ones by 13% in the median and were mostly too high, most of all in the magnets Fe and FeSn, at 1.7 and 2.6 times the measured."}, "notes": ["BoltzTraP2 interpolated the bands from 6970 irreducible k-points. The sums over the Fermi surface are at 300 K, without spin–orbit coupling. The plasma frequency is Drude's, unscreened. All electrons are taken to have one mean free path λ, which isn't calculated. Correlations that make electrons heavier are left out."], "structure": {"cell": {"a": 8.948, "b": 5.642, "c": 4.817}, "sites": [["Nb", "2a", 0, 0, 0], ["Nb", "2e", 0.25, 0, 0.3698], ["Nb", "2f", 0.25, 0.5, 0.3309], ["Rh", "4h", 0, 0.251, 0.5], ["Rh", "4k", 0.25, 0.2572, 0.8462], ["Pd", "2b", 0, 0.5, 0]], "relaxed_in": "r²SCAN", "starting_structure": "a calculated one from the Alexandria database"}, "values": {"plasma_frequency_eV": 3.12, "rms_fermi_velocity_1e5_m_per_s": 2.9, "resistivity_times_mean_free_path_1e-16_ohm_m2": 16.2, "lowest_plasma_frequency_eV": 2.56, "highest_plasma_frequency_eV": 3.43, "resistivity_times_mean_free_path_along_best_axis_1e-16_ohm_m2": 14.0, "resistivity_times_mean_free_path_along_worst_axis_1e-16_ohm_m2": 23.1}, "ground_state": {"method": "r²SCAN", "program": "dft", "energy_above_hull_meV_per_atom": 49, "magnetic_order": "none"}, "notes_on_the_results": {"notes": ["The plasma frequency is 3.43 eV along b, 3.28 along a and 2.56 along c, with a root mean square of 3.12. On their own k-mesh, these sums have 0.67 states per eV and atom at the Fermi level.", "The resistivity times λ is 14.0 × 10⁻¹⁶ Ω m² along a, 14.2 along b and 23.1 along c, with a harmonic mean of 16.2."]}, "run_times": {"this_property": ["r²SCAN single point with band energies, 24 runs (16 atoms, 180 k-points): from 15 s (bands at 69 k-points) to 2.0 min (bands at 320 k-points) on 16 vCPUs (Intel Xeon), summing to 21 min.", "BoltzTraP2, band interpolation and Boltzmann transport, 5 runs (16 atoms, 11 bands): from 4 s (69 irreducible k-points) to 40 s (2,520 irreducible k-points) on 4 vCPUs (AMD EPYC), summing to 61 s.", "BoltzTraP2, band interpolation and Boltzmann transport (16 atoms, 11 bands, 6,970 irreducible k-points): 3.1 min on 32 vCPUs (Intel Xeon).", "Together these used 7.4 vCPU-hours."]}}